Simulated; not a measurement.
{"property": "core-level binding energies and their shifts (XPS)", "surface": "bare monoclinic HfO₂(-111)", "species": "SiF4 (silicon tetrafluoride), adsorbed whole. Its Si is bonded to 1 O of the surface; 2 of its F are each bonded to 1 Hf of the surface.", "structure_from": "r²SCAN+rVV10 in our DFT code relaxed it, after a search with a learned potential. It's the lowest structure found in which the adsorbate stays whole, but the search also met a lower product of a reaction. In that functional it lies at -2.07 eV from the clean slab and the free adsorbate.", "series": ["Core levels after adsorption of the compounds SiX4 on bare monoclinic HfO₂(-111), changing the ligands", "Core levels after adsorption of the compounds MF4 on bare monoclinic HfO₂(-111), changing the central atom M", "Core levels after adsorption of SiF4 on bare oxides, changing the oxide", "Core levels after adsorption of SiF4 on monoclinic HfO₂(-111), changing how the surface is ended"], "slab": "The slab was cut from the bulk crystal, with 3 trilayers, of which the lowest is held. Its back is bare and relaxed. Here its cell has 72 O, 36 Hf, Si and 4 F in all, on 1.31 nm², which makes 0.76 of the added species per nm².", "definition": "A binding energy is the energy that takes one electron out of that atom's core shell, with the other electrons relaxed and the nuclei held, as in the main line of an X-ray photoelectron spectrum (XPS). It counts from the clean face's vacuum level, with the substrate's own lines held where they are on the clean face, as spectra are aligned in practice. A measured spectrum counts from the sample's Fermi level, and so lies several eV lower, so it's the distances between the lines here, the substrate's included, that compare with one. A shift is this line less the other, so that a positive one is a higher binding energy. Its initial-state part is the change in the depth of the shell's Kohn–Sham level without a hole, and its final-state part is the rest, which is negative where the hole is better screened. Satellites, multiplets and vibrations are left out.", "method": "Plane-wave PAW DFT in VASP 6.6.1, in r²SCAN, HSE06 and PBEsol, all on that one structure, with a cutoff of 450 eV, real-space projectors, Gaussian smearing of 0.05 eV, the Γ point, and the Coulomb kernel cut off across the vacuum. The PAW files are O, Hf_sv_GW, Si_GW and F. Each energy is the difference of two self-consistent total energies, with and without the hole (ΔSCF). The hole is spherical and has no spin, and the rest of the core is frozen. The runs have no spin. The electron leaves the slab. Our own classical correction turns the thin slab, with a hole in every cell, into a thick solid with one hole. It treats the hole as a charge in a layered dielectric (after Komsa and Pasquarello, Phys. Rev. Lett. 110, 095505, 2013), whose permittivity is the slab's own answer to a field in r²SCAN. With a hole the bands' fillings are held, with few or no empty bands, so VASP's warnings of too few bands and of their order are expected. The energy is minimised until a step gains under 3 meV, or for at most 16 steps (twice, if those still gain over 30), in PBEsol from the ground state's orbitals, and then in each other functional from the last one's. That aims at the state which grows out of the ground state, though where the hole pulls an empty level down, electrons can drift into it. Charges are Bader's, from critic2, and count the hole's own. They're only a rough guide to a shift, since a hole makes its atom's basin swell, and the border between two atoms of one element moves easily. So a species' gain of Bader electrons overstates what the hole draws from the slab, most of all where its atom is bonded to the surface. A bond here is a distance within about 0.4 Å of the sum of two covalent radii.", "scale": "The calculation gives only differences, so each functional is made to match one measured line of each element, which no shift depends on: Si 2p3/2 at 107.1 eV in SiH4 gas (our estimate from the 107.3 eV that Ozaki et al., 2016 give for Si 2p, which we take for the doublet's centre); F 1s at 694.31 eV in HF gas (as given by Beach, 1985); Hf 4f7/2 at 14.2 eV from the Fermi level in hafnium (as given by the X-Ray Data Booklet), with HSE06 made to match r²SCAN on HfCl4 gas instead; O 1s at 539.9 eV in H2O gas (as given by Ozaki et al., 2016). ", "known_errors": "Our lab check was on OH, water and small molecules on oxides, half of them on TiO₂. r²SCAN missed 14 measured shifts between two lines of one element in one sample by 0.30 eV on average, or 11% of their mean size (HSE06 by 0.31 eV and PBEsol by 0.29 eV), and by 1.1 at most, and had the right sign in 14 of the 14 of 0.2 eV or more. It missed 4 distances between lines of unlike elements by 0.34 eV on average, or 0.16% (HSE06 by 0.26 eV and PBEsol by 0.53 eV), and by 0.5 at most. That met our own marks. It had no case like this one, with such a species on this sort of substrate, so these values' errors may be larger. A transition metal's own line in a compound is less sure: r²SCAN missed 6 measured shifts of Ti, Cr, Fe and Co between gases by 0.45 eV on average, or 18% (HSE06 by 0.30 eV). The scale of Hf is set in a metallic crystal, and carries over to other materials less well. On such scales r²SCAN's binding energies of gases were off from measurements by -0.1 to +0.1 eV for Sn, -1.2 to -0.3 eV for Ti, -1.1 to -0.3 eV for Cr, +0.3 to +0.4 eV for Fe and +0.2 to +0.9 eV for Co (at most 0.3%), and no other element was tested. A distance between such a line and another element's has that error too, and shifts between like compounds should be surer. On the molecules by which we chose the PAW files, r²SCAN's shifts differed on average from those of all-electron PySCF, whose whole core relaxes, by 0.18 eV for Si (7%; 6 molecules; 0.11 eV in the final-state part alone), 0.03 eV for F (3%; 8 molecules; 0.01 eV in the final-state part alone), 0.04 eV for Hf (2%; 3 molecules; 0.25 eV in the final-state part alone) and 0.03 eV for O (2%; 8 molecules; 0.05 eV in the final-state part alone). In tests on a few insulators and semiconductors, a line moved by 0.03 eV on average and 0.16 at most with the holes twice as far apart, at the same coverage (21 holes, in PBEsol); by 0.03 eV on average and 0.10 at most with a thicker slab (9 holes, in PBEsol); by 0.01 eV on average and 0.08 at most with a finer k-mesh (15 holes, in PBEsol); by 0.03 eV on average and 0.13 at most with a cutoff of 600 eV and exact projectors (9 holes, in r²SCAN). Between our thin slabs of one compound, the distance of the substrate's own lines from each other varies by up to about 0.4 eV (0.7 in SrTiO₃). No shift of a surface species from a free molecule was checked against measurements, and such a one also has the error of the face's vacuum level. The lines are for this coverage, and include the field of the species in the other cells. In three PBEsol tests outside metals, a quarter of the coverage moved a line by 0.14 to 0.37 eV, or 14 to 27% of the species' change to the vacuum level. A line also depends on its structure: bonds 0.02 Å shorter moved one molecule's Hf 4f by 0.22 eV.", "substrate": {"about": "Its own lines are of a hole on one atom near the clean slab's middle, which is only 4 Å under its outermost atoms, moved by their initial-state shifts to the mean of that element's atoms there.", "binding_energy_eV": {"Hf 4f7/2": {"r²SCAN": 21.57, "HSE06": 21.54, "PBEsol": 21.24}, "O 1s": {"r²SCAN": 535.48, "HSE06": 535.48, "PBEsol": 535.65}}, "standard_deviation_of_those_atoms'_levels_in_r²SCAN_eV": {"Hf": 0.1, "O": 0.33}, "electronic_permittivity_in_the_slab's_middle_in_r²SCAN": 4.5, "change_of_the_vacuum_level_from_the_clean_face's_in_r²SCAN_eV": 0.63}, "lines": [{"line": "Si 2p3/2", "atom": "Si1", "which_is": "Si in SiF4, bonded to 4 F, and to O of the surface", "atoms_like_it_with_itself": 1, "bond_lengths_ang": {"F": [1.58, 1.63, 1.68, 1.8], "surface O": [1.64]}, "height_over_the_clean_face's_outermost_heavy_atom_ang": 1.3, "binding_energy_eV": {"r²SCAN": 108.93, "HSE06": 109.0, "PBEsol": 108.62}, "shifts": [{"from": "free SiF4's Si bonded to 4 F", "eV": {"r²SCAN": -2.94, "HSE06": -2.97, "PBEsol": -2.97}, "initial-state_part_in_r²SCAN_eV": -0.9, "final-state_part_in_r²SCAN_eV": -2.04}], "in_r²SCAN": {"bader_charge_without_and_with_the_hole_e": [3.27, 3.53], "species'_gain_of_bader_electrons_with_the_hole": 0.31, "correction_for_the_hole's_images_already_included_eV": 2.54}}, {"line": "F 1s", "atom": "F2", "which_is": "F in SiF4, bonded to Si, and to Hf of the surface", "atoms_like_it_with_itself": 1, "bond_lengths_ang": {"Si": [1.8], "surface Hf": [2.19]}, "height_over_the_clean_face's_outermost_heavy_atom_ang": 1.2, "binding_energy_eV": {"r²SCAN": 690.82, "HSE06": 690.76, "PBEsol": 690.8}, "shifts": [{"from": "free SiF4's F bonded to Si", "eV": {"r²SCAN": -3.75, "HSE06": -3.79, "PBEsol": -3.72}, "initial-state_part_in_r²SCAN_eV": -1.43, "final-state_part_in_r²SCAN_eV": -2.32}], "in_r²SCAN": {"bader_charge_without_and_with_the_hole_e": [-0.82, -0.04], "species'_gain_of_bader_electrons_with_the_hole": 0.18, "correction_for_the_hole's_images_already_included_eV": 2.5}}, {"line": "F 1s", "atom": "F3", "which_is": "F in SiF4, bonded to Si, and to Hf of the surface", "atoms_like_it_with_itself": 1, "bond_lengths_ang": {"Si": [1.68], "surface Hf": [2.32]}, "height_over_the_clean_face's_outermost_heavy_atom_ang": 0.8, "binding_energy_eV": {"r²SCAN": 692.08, "HSE06": 692.01, "PBEsol": 691.97}, "shifts": [{"from": "free SiF4's F bonded to Si", "eV": {"r²SCAN": -2.49, "HSE06": -2.54, "PBEsol": -2.56}, "initial-state_part_in_r²SCAN_eV": -0.39, "final-state_part_in_r²SCAN_eV": -2.1}], "in_r²SCAN": {"bader_charge_without_and_with_the_hole_e": [-0.84, -0.04], "species'_gain_of_bader_electrons_with_the_hole": 0.16, "correction_for_the_hole's_images_already_included_eV": 2.46}}, {"line": "F 1s", "atom": "F4", "which_is": "F in SiF4, bonded to Si", "atoms_like_it_with_itself": 1, "bond_lengths_ang": {"Si": [1.63]}, "height_over_the_clean_face's_outermost_heavy_atom_ang": 1.4, "binding_energy_eV": {"r²SCAN": 690.72, "HSE06": 690.65, "PBEsol": 690.68}, "shifts": [{"from": "free SiF4's F bonded to Si", "eV": {"r²SCAN": -3.85, "HSE06": -3.9, "PBEsol": -3.85}, "initial-state_part_in_r²SCAN_eV": -2.11, "final-state_part_in_r²SCAN_eV": -1.74}], "in_r²SCAN": {"bader_charge_without_and_with_the_hole_e": [-0.85, -0.02], "species'_gain_of_bader_electrons_with_the_hole": 0.13, "correction_for_the_hole's_images_already_included_eV": 2.58}}, {"line": "F 1s", "atom": "F5", "which_is": "F in SiF4, bonded to Si", "atoms_like_it_with_itself": 1, "bond_lengths_ang": {"Si": [1.58]}, "height_over_the_clean_face's_outermost_heavy_atom_ang": 2.8, "binding_energy_eV": {"r²SCAN": 691.6, "HSE06": 691.55, "PBEsol": 691.55}, "shifts": [{"from": "free SiF4's F bonded to Si", "eV": {"r²SCAN": -2.98, "HSE06": -3.0, "PBEsol": -2.98}, "initial-state_part_in_r²SCAN_eV": -1.65, "final-state_part_in_r²SCAN_eV": -1.33}], "in_r²SCAN": {"bader_charge_without_and_with_the_hole_e": [-0.82, 0.01], "species'_gain_of_bader_electrons_with_the_hole": 0.15, "correction_for_the_hole's_images_already_included_eV": 2.81}}, {"line": "Hf 4f7/2", "atom": "Hf6", "which_is": "surface Hf bonded to 6 O, and to F of the species", "atoms_like_it_with_itself": 2, "bond_lengths_ang": {"O": [2.09, 2.11, 2.11, 2.12, 2.13, 2.15], "species F": [2.32]}, "height_over_the_clean_face's_outermost_heavy_atom_ang": -1.4, "binding_energy_eV": {"r²SCAN": 21.8, "HSE06": 21.8, "PBEsol": 21.46}, "shifts": [{"from": "the substrate's own line", "eV": {"r²SCAN": 0.23, "HSE06": 0.26, "PBEsol": 0.22}, "initial-state_part_in_r²SCAN_eV": 0.12, "final-state_part_in_r²SCAN_eV": 0.11}], "in_r²SCAN": {"bader_charge_without_and_with_the_hole_e": [2.65, 2.8], "range_of_the_like_atoms'_initial-state_shifts_from_this_one_eV": [0.0, 0.11], "correction_for_the_hole's_images_already_included_eV": 2.16}}, {"line": "O 1s", "atom": "O7", "which_is": "surface O bonded to 2 Hf, and to Si of the species", "atoms_like_it_with_itself": 1, "bond_lengths_ang": {"Hf": [2.1, 2.24], "species Si": [1.64]}, "height_over_the_clean_face's_outermost_heavy_atom_ang": 0.0, "binding_energy_eV": {"r²SCAN": 536.35, "HSE06": 536.35, "PBEsol": 536.43}, "shifts": [{"from": "the substrate's own line", "eV": {"r²SCAN": 0.86, "HSE06": 0.87, "PBEsol": 0.78}, "initial-state_part_in_r²SCAN_eV": -0.04, "final-state_part_in_r²SCAN_eV": 0.9}], "in_r²SCAN": {"bader_charge_without_and_with_the_hole_e": [-1.47, -0.85], "correction_for_the_hole's_images_already_included_eV": 2.35}}], "agreement_of_the_functionals": {"shifts_whose_sign_they_agree_on": 7, "shifts_whose_sign_they_disagree_on": 0, "their_mean_span": "0.05 eV, or 2% of the shifts' mean size"}, "clean_face's_top_atoms'_binding_energies_in_r²SCAN_eV": ["O bonded to 2 Hf, 0.0 Å deep: 534.35", "Hf bonded to 6 O, 1.4 Å deep: 21.67", "O bonded to 3 Hf, 0.5 Å deep: 535.17", "Hf bonded to 7 O, 1.4 Å deep: 21.33", "O bonded to 4 Hf, 2.2 Å deep: 535.37", "O bonded to 3 Hf, 1.0 Å deep: 535.04", "O bonded to 3 Hf, 2.5 Å deep: 535.28"], "structure": {"about": "In Å, with z along the outward normal. The atoms with lines are numbered, and the rest of the species and the slab's nearest atoms follow.", "cell_ang": [[11.87, 0.0, 0.0], [-4.945, 11.033, 0.0], [0.0, 0.0, 22.0]], "atoms": ["Si1 0.00 0.00 0.00", "F2 -1.72 0.52 -0.15", "F3 0.42 1.55 -0.48", "F4 1.58 -0.37 0.10", "F5 -0.29 -0.26 1.53", "Hf6 1.00 2.04 -2.67", "O7 -0.40 -0.97 -1.26", "O -1.00 1.45 -2.64", "Hf 0.53 -1.94 -2.87", "O 2.20 3.61 -3.43", "O -0.11 3.80 -2.35", "O 1.44 0.04 -3.23", "O 2.96 1.64 -1.92", "O 0.66 1.98 -4.80", "Hf -2.24 -0.10 -2.18", "O -1.27 -1.09 -3.71", "O -3.34 1.77 -1.80", "O 2.32 -2.03 -1.85", "O -0.72 -3.50 -2.34", "Hf 3.49 -0.41 -2.43", "O -3.35 -2.02 -1.82", "Hf 1.81 0.16 -5.32", "Hf -2.13 3.26 -2.51", "Hf 1.96 3.59 -5.56", "Hf 1.10 5.48 -2.71", "Hf 4.09 3.52 -2.21", "O 3.08 1.73 -5.51"]}, "run_times": ["the ground state of a slab in VASP, in PBEsol and then r²SCAN and then HSE06, with its answer to a field (113 atoms): 3,740 s on 16 vCPUs (AMD EPYC).", "a core hole of a slab in VASP, in PBEsol and then r²SCAN and then HSE06, 7 runs (113 atoms): 1,473 to 2,818 s each on 16 vCPUs (AMD EPYC, Intel Xeon)."]}